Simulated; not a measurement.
{"formula": "AgCdInS3", "space_group": "Cm", "property": "Seebeck coefficient against doping and temperature", "of": {"carriers": "electrons"}, "method": {"name": "Boltzmann equation at a constant relaxation time, on HSE06's bands with spin–orbit coupling, as our own script fitted them to its levels and r²SCAN's", "program": "The DFT code and BoltzTraP2 26.3.1", "known_error": "In our tests on 16 doped crystals with gaps under 1 eV in r²SCAN, it missed 66 measured coefficients by 20 μV/K in the median, and nine in ten by under 70."}, "notes": ["BoltzTraP2 interpolated the bands from 481 k-points that symmetry leaves distinct, and misses further points near the edges by about 1 meV.", "Each mass is that of one parabolic band with as many electrons and the same conductivity or Seebeck coefficient.", "The values without an axis are for grains of all orientations side by side. In so low a symmetry the axes are the conductivity's principal ones, which are found anew at each doping and temperature.", "While one sign of carrier conducts, the coefficient depends on how the relaxation time changes with energy, and not on its length. The second set of values has scattering in proportion to the density of states, which in doped crystals missed measurements by more, nearly always falling short, and sometimes had the wrong sign.", "The highest power factor is sought among the dopings of 10¹⁷ to 10²¹ per cm³ that give the coefficient the carriers' own sign, and leave the Fermi level within 0.5 eV of the gap.", "Doping only moves the Fermi level in the static crystal's bands, which is crude at 10²¹ per cm³. Phonon drag and polarons are left out, and whether the crystal can be so doped or so heated isn't calculated.", "The remaining notes are on the crystal's structure and ground state.", "r²SCAN+rVV10 puts Cu's and Ag's filled d levels too high, so such a compound's gap is typically 0.6 to 1.1 eV too narrow, and can close."], "caution": "Some of these results are doubtful; see the notes after them.", "values": {"net_doping_per_cm3": [1e+18, 1e+19, 1e+20, 1e+21], "seebeck_coefficient_microvolt_per_K": {"300 K": [-264, -101, -28, null], "600 K": [-356, -173, -55, null], "900 K": [-413, -223, -81, null]}, "seebeck_coefficient_with_scattering_by_density_of_states_microvolt_per_K": {"300 K": [-213, -64, -8, null], "600 K": [-299, -121, -19, null], "900 K": [-352, -164, -33, null]}, "seebeck_coefficient_by_axis_microvolt_per_K": {"best conducting": {"300 K": [-264, -102, -28, null], "600 K": [-356, -173, -56, null], "900 K": [-414, -224, -84, null]}, "second": {"300 K": [-264, -102, -27, null], "600 K": [-356, -173, -55, null], "900 K": [-413, -223, -81, null]}, "third": {"300 K": [-264, -101, -27, null], "600 K": [-355, -172, -54, null], "900 K": [-411, -222, -79, null]}}, "conductivity_over_relaxation_time_1e18_per_ohm_m_s": {"300 K": [0.16, 1.5, 11, null], "600 K": [0.15, 1.4, 11, null], "900 K": [0.14, 1.3, 11, null]}, "conductivity_over_relaxation_time_by_axis_1e18_per_ohm_m_s": {"best conducting": {"300 K": [0.17, 1.6, 12, null], "600 K": [0.16, 1.5, 12, null], "900 K": [0.15, 1.4, 12, null]}, "second": {"300 K": [0.16, 1.5, 11, null], "600 K": [0.15, 1.4, 11, null], "900 K": [0.13, 1.3, 10, null]}, "third": {"300 K": [0.16, 1.5, 11, null], "600 K": [0.14, 1.4, 10, null], "900 K": [0.13, 1.3, 10, null]}}, "undoped_seebeck_coefficient_microvolt_per_K": {"900 K": -438}, "undoped_seebeck_coefficient_with_scattering_by_density_of_states_microvolt_per_K": {"900 K": -677}, "undoped_seebeck_coefficient_by_axis_microvolt_per_K": {"best conducting": {"900 K": -152}, "second": {"900 K": -595}, "third": {"900 K": -742}}, "undoped_conductivity_over_relaxation_time_1e18_per_ohm_m_s": {"900 K": 0.0033}, "undoped_conductivity_over_relaxation_time_by_axis_1e18_per_ohm_m_s": {"best conducting": {"900 K": 0.0044}, "second": {"900 K": 0.0029}, "third": {"900 K": 0.0026}}, "undoped_carriers_of_each_sign_per_cm3": {"900 K": 2e+16}, "fermi_level_above_the_conduction_band_bottom_eV": {"300 K": [-0.01, 0.09, 0.38, null], "600 K": [-0.08, 0.07, 0.37, null], "900 K": [-0.18, 0.02, 0.36, null]}, "conductivity_mass_in_electron_masses": {"300 K": [0.17, 0.19, 0.25, null], "600 K": [0.19, 0.2, 0.26, null], "900 K": [0.2, 0.21, 0.26, null]}, "seebeck_mass_in_electron_masses": {"300 K": [0.16, 0.17, 0.2, null], "600 K": [0.17, 0.17, 0.2, null], "900 K": [0.18, 0.18, 0.2, null]}, "highest_power_factor_over_relaxation_time_1e10_W_per_m_K2_s": {"300 K": 1.6, "600 K": 4.4, "900 K": 7.9}, "doping_at_that_power_factor_per_cm3": {"300 K": 6e+18, "600 K": 2e+19, "900 K": 4e+19}, "seebeck_coefficient_at_that_power_factor_microvolt_per_K": {"300 K": -130, "600 K": -132, "900 K": -135}, "gap_of_these_bands_eV": 1.25}, "structure": {"cell": {"a": 13.647, "b": 4.076, "c": 5.87, "beta": 115.59}, "sites": [["Ag", "2a", 0, 0, 0], ["Cd", "2a", 0.3358, 0, 0.3373], ["In", "2a", 0.6627, 0, 0.6511], ["S", "2a", 0.167, 0, 0.9073], ["S", "2a", 0.5004, 0, 0.2547], ["S", "2a", 0.829, 0, 0.5848]], "relaxed_in": "r²SCAN+rVV10", "starting_structure": "a calculated one, made by putting other elements into a structure from the Materials Project or the Crystallography Open Database and relaxing it with the learned potential PET-OMat"}, "ground_state": {"method": "r²SCAN+rVV10", "program": "dft", "energy_above_hull_meV_per_atom": 20, "magnetic_order": "none"}, "notes_on_the_results": {"notes": ["The bands are r²SCAN's, corrected by a fit to HSE06's own levels at 52 k-points. Near the edges the fit misses a point that is left out of it by about 1 meV, on average.", "The bands have a gap of 1.25 eV, against a gap of 0.60 eV in r²SCAN with spin–orbit coupling.", "Within 0.3 eV of their bottom, the conduction bands have minima at Γ (one valley).", "The undoped values hang on the gap, and the coefficient above all on the assumption that electrons and holes have the same relaxation time. At 900 K they hold only for a perfect crystal, since a real one's defects can outnumber so few carriers. At 300 and 600 K the gap is too wide for the sums to give them.", "A null Seebeck coefficient at one doping is where the Fermi level would lie over 0.5 eV beyond the gap, which wasn't calculated."]}, "run_times": {"this_property": ["r²SCAN single point, 2 runs (6 atoms): 6 s (64 k-points) and 18 s (243 k-points) on 4 vCPUs (Intel Xeon).", "r²SCAN single point with band energies, 2 runs (6 atoms, 144 k-points): 10 s (bands at 10 k-points) and 29 s (bands at 283 k-points) on 4 vCPUs (Intel Xeon).", "r²SCAN+SOC single point with band energies, 8 runs (6 atoms, 135 k-points): from 11 s (bands at 7 k-points) to 30 s (bands at 157 k-points) on 16 vCPUs, summing to 2.4 min.", "Gaussian-process model of a hybrid's correction to the bands, 3 runs: 3 s each on 4 vCPUs (Intel Xeon), summing to 9 s.", "HSE06+SOC single point with band energies, 2 runs (6 atoms, 50 k-points, light settings): 71 s (bands at 15 k-points) and 76 s (bands at 19 k-points) on 16 vCPUs (AMD EPYC).", "BoltzTraP2, band interpolation and Boltzmann transport (6 atoms, 8 bands, 481 irreducible k-points): 28 s on 4 vCPUs (Intel Xeon).", "BoltzTraP2, band interpolation and search for valleys (6 atoms, 8 bands, 481 irreducible k-points): 23 s on 4 vCPUs (Intel Xeon).", "Together these used 86 vCPU-minutes."]}}